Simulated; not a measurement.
{"formula": "LaSc(AsO4)2", "space_group": "P-3m1", "property": "orbital make-up of the electronic states", "method": {"name": "r²SCAN, with Löwdin's projections of the states", "program": "our DFT code", "known_error": "In our tests on 61 crystals, our DFT code and VASP agreed within 0.05 eV on a centre and 1 point on a share nine times in ten, but another choice of orbitals often changes a share by 10 to 60% of itself, and typically moves a centre by 0.1 eV, or by 0.3 for an early metal's d and 0.7 for a metal's p."}, "notes": ["Our DFT code projects the states on free atoms' orbitals, made orthogonal by Löwdin's method, and our own script averages over energy, so counts and shares are approximate.", "A shell's centre is the mean energy of the middle 80% of its filled states, over all its element's atoms, and its marks are the means around their 10% and 90% points. Its count includes its share of the bonds, so a formally empty shell has one too.", "What a shell has below the lowest energy that is counted, as in the 2s bands of N, O and F, is left out, so its count can be short.", "Energies are from the valence-band top, and states are counted down to −12 eV, or −17 for As 4s. A shell may have gaps between its marks, so its centre is a mean and needn't be a level. Weight in a distant band can pull a mark far out, and the centre too.", "The shares of the highest filled and the lowest empty state are means over any states that are degenerate with them. Those within 0.3 eV can differ, since a flatter band nearby can outweigh that state.", "The rest of the states lies in shells that aren't named, such as most elements' outer s, or in no orbital, as between the atoms. Most metals' empty p shells aren't projected on, so their neighbours' counts and shares take in part of that weight.", "The d shells of La and Sc are wide enough to take in part of the neighbours' states, so their weight in the filled states can be too high.", "The f shell of La is empty in the free atom, so its count is mixed in from other states, and its weight in the filled states depends much on the projection.", "r²SCAN puts the empty f levels of La too low, so their share of the lowest empty states can be too high.", "The remaining notes are on the crystal's structure and ground state.", "The gap in r²SCAN is typically 20 to 30% too narrow, by our tests."], "values": {"filled_shells": {"La 5d": {"electrons_per_atom": 1.0, "centre_eV": -2.41, "lower_mark_eV": -5.0, "upper_mark_eV": -0.6}, "La 4f": {"electrons_per_atom": 0.2, "centre_eV": -1.48, "lower_mark_eV": -4.3, "upper_mark_eV": -0.3}, "Sc 3d": {"electrons_per_atom": 1.1, "centre_eV": -3.17, "lower_mark_eV": -6.4, "upper_mark_eV": -1.1}, "As 4s": {"electrons_per_atom": 0.5, "centre_eV": -7.96, "lower_mark_eV": -8.3, "upper_mark_eV": -6.8}, "As 4p": {"electrons_per_atom": 1.1, "centre_eV": -4.4, "lower_mark_eV": -5.3, "upper_mark_eV": -2.6}, "O 2p": {"electrons_per_atom": 4.9, "centre_eV": -2.05, "lower_mark_eV": -5.4, "upper_mark_eV": -0.4}}, "shares_within_0.3_eV_of_the_valence_band_top_percent": {"O 2p": 96, "La 5d": 1, "As 4p": 1, "the rest": 1}, "shares_within_0.3_eV_of_the_conduction_band_bottom_percent": {"La 4f": 43, "Sc 3d": 34, "As 4s": 7, "La 5d": 4, "As 4p": 4, "O 2p": 3, "the rest": 5}, "shares_of_the_highest_filled_state_percent": {"O 2p": 99, "the rest": 1}, "shares_of_the_lowest_empty_state_percent": {"La 4f": 43, "Sc 3d": 38, "As 4s": 8, "As 4p": 3, "O 2p": 3, "the rest": 4}}, "structure": {"cell": {"a": 5.409, "c": 6.937}, "sites": [["La", "1a", 0, 0, 0], ["Sc", "1b", 0, 0, 0.5], ["As", "2d", "1/3", "2/3", 0.2207], ["O", "2d", "1/3", "2/3", 0.9804], ["O", "6i", 0.1632, 0.8368, 0.298]], "relaxed_in": "r²SCAN", "starting_structure": "a calculated one from the Alexandria database"}, "ground_state": {"method": "r²SCAN", "program": "our DFT code", "energy_above_hull_meV_per_atom": 85, "magnetic_order": "none"}, "run_times": {"this_property": ["Our DFT code, r²SCAN single point with density of states (12 atoms, 144 k-points, 1,152-point k-mesh for the density of states): 10 s on 16 vCPUs (AMD EPYC)."]}}